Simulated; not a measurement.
{"formula": "SnTa(PO4)3", "space_group": "R3c", "property": "Raman spectrum", "method": {"name": "harmonic modes at Γ, from force constants, Born charges and Raman tensors by perturbation theory in r²SCAN, with Placzek's formula for a powder's areas at 532 nm and 300 K, off resonance", "program": "The DFT code, with our own scripts for the modes, their symmetries and their areas", "known_error": "In our tests on 40 insulators, half of 110 measured Raman lines were met within 1.4%, and nine in ten within 7%; none of those crystals had an imaginary mode at Γ."}, "notes": ["Strongest means of largest area. Widths aren't calculated, and a narrow line may stand taller.", "Only a few kinds of bond are examined in naming a mode's motion, so it may also stretch others.", "Polar modes are given at their transverse frequencies, with only the Raman area that is scattered within about 15 cm⁻¹ of those. Their longitudinal and oblique waves scatter at other frequencies, and are left out of the lines, the total and the shares.", "Stability away from Γ wasn't calculated.", "The values leave out spin–orbit coupling.", "The remaining notes are on the crystal's structure and ground state.", "In a wide-gap oxide of Ti, V, Nb, Ta, Mo or W, the gap in r²SCAN is typically 0 to 15% below the measured edge of absorption, by our tests."], "caution": "Some of these results are doubtful; see the notes after them.", "values": {"lines_allowed_by_symmetry": 49, "strongest_line_cm-1": null, "strongest_line_percent_of_area": null, "strongest_line_efficiency_1e-9_per_cm_per_sr": null, "total_efficiency_1e-9_per_cm_per_sr": null, "lines": [{"frequency_cm-1": 18, "symmetry": "E", "area_percent_of_strongest": null, "kinetic_energy_and_motion": "O 86%; turns PO₄ groups"}, {"frequency_cm-1": 100, "symmetry": "E", "area_percent_of_strongest": null, "kinetic_energy_and_motion": "O 84%; turns PO₄ groups"}, {"frequency_cm-1": 101, "symmetry": "A1", "area_percent_of_strongest": null, "kinetic_energy_and_motion": "O 45%, Sn 28%, Ta 25%"}, {"frequency_cm-1": 114, "symmetry": "E", "area_percent_of_strongest": null, "kinetic_energy_and_motion": "O 81%; turns PO₄ groups"}, {"frequency_cm-1": 125, "symmetry": "E", "area_percent_of_strongest": null, "kinetic_energy_and_motion": "O 33%, Ta 27%, Sn 24%"}, {"frequency_cm-1": 143, "symmetry": "A1", "area_percent_of_strongest": null, "kinetic_energy_and_motion": "O 87%; turns PO₄ groups"}, {"frequency_cm-1": 148, "symmetry": "E", "area_percent_of_strongest": null, "kinetic_energy_and_motion": "O 44%, Ta 38%, P 18%"}, {"frequency_cm-1": 153, "symmetry": "A1", "area_percent_of_strongest": null, "kinetic_energy_and_motion": "O 68%, P 17%"}, {"frequency_cm-1": 161, "symmetry": "E", "area_percent_of_strongest": null, "kinetic_energy_and_motion": "O 46%, Sn 27%, P 18%"}, {"frequency_cm-1": 163, "symmetry": "A1", "area_percent_of_strongest": null, "kinetic_energy_and_motion": "O 74%, P 19%; shifts PO₄ groups"}, {"frequency_cm-1": 191, "symmetry": "E", "area_percent_of_strongest": null, "kinetic_energy_and_motion": "O 67%, Sn 20%"}, {"frequency_cm-1": 201, "symmetry": "E", "area_percent_of_strongest": null, "kinetic_energy_and_motion": "O 88%; turns PO₄ groups"}, {"frequency_cm-1": 227, "symmetry": "E", "area_percent_of_strongest": null, "kinetic_energy_and_motion": "O 55%, Ta 21%, Sn 18%"}, {"frequency_cm-1": 231, "symmetry": "A1", "area_percent_of_strongest": null, "kinetic_energy_and_motion": "O 76%"}, {"frequency_cm-1": 236, "symmetry": "E", "area_percent_of_strongest": null, "kinetic_energy_and_motion": "O 89%; turns PO₄ groups"}, {"frequency_cm-1": 256, "symmetry": "E", "area_percent_of_strongest": null, "kinetic_energy_and_motion": "O 44%, Sn 31%, Ta 22%"}, {"frequency_cm-1": 299, "symmetry": "A1", "area_percent_of_strongest": null, "kinetic_energy_and_motion": "O 87%"}, {"frequency_cm-1": 304, "symmetry": "E", "area_percent_of_strongest": null, "kinetic_energy_and_motion": "O 87%"}, {"frequency_cm-1": 311, "symmetry": "E", "area_percent_of_strongest": null, "kinetic_energy_and_motion": "O 90%"}, {"frequency_cm-1": 326, "symmetry": "E", "area_percent_of_strongest": null, "kinetic_energy_and_motion": "O 87%"}, {"frequency_cm-1": 352, "symmetry": "A1", "area_percent_of_strongest": null, "kinetic_energy_and_motion": "O 84%, Sn 15%"}, {"frequency_cm-1": 366, "symmetry": "E", "area_percent_of_strongest": null, "kinetic_energy_and_motion": "O 92%"}, {"frequency_cm-1": 389, "symmetry": "E", "area_percent_of_strongest": null, "kinetic_energy_and_motion": "O 86%"}, {"frequency_cm-1": 406, "symmetry": "E", "area_percent_of_strongest": null, "kinetic_energy_and_motion": "O 96%; bends PO₄ groups"}, {"frequency_cm-1": 413, "symmetry": "A1", "area_percent_of_strongest": null, "kinetic_energy_and_motion": "O 95%; bends PO₄ groups"}, {"frequency_cm-1": 413, "symmetry": "E", "area_percent_of_strongest": null, "kinetic_energy_and_motion": "O 96%; bends PO₄ groups"}, {"frequency_cm-1": 431, "symmetry": "E", "area_percent_of_strongest": null, "kinetic_energy_and_motion": "O 95%; bends PO₄ groups"}, {"frequency_cm-1": 442, "symmetry": "A1", "area_percent_of_strongest": null, "kinetic_energy_and_motion": "O 95%; bends PO₄ groups"}, {"frequency_cm-1": 538, "symmetry": "E", "area_percent_of_strongest": null, "kinetic_energy_and_motion": "O 59%, P 40%; bends PO₄ groups"}, {"frequency_cm-1": 555, "symmetry": "A1", "area_percent_of_strongest": null, "kinetic_energy_and_motion": "P 48%, O 45%; bends PO₄ groups"}, {"frequency_cm-1": 559, "symmetry": "E", "area_percent_of_strongest": null, "kinetic_energy_and_motion": "P 52%, O 46%; bends PO₄ groups"}, {"frequency_cm-1": 572, "symmetry": "E", "area_percent_of_strongest": null, "kinetic_energy_and_motion": "O 50%, P 45%; bends PO₄ groups"}, {"frequency_cm-1": 585, "symmetry": "E", "area_percent_of_strongest": null, "kinetic_energy_and_motion": "O 54%, P 39%; bends PO₄ groups"}, {"frequency_cm-1": 589, "symmetry": "A1", "area_percent_of_strongest": null, "kinetic_energy_and_motion": "O 55%, P 38%; bends PO₄ groups"}, {"frequency_cm-1": 626, "symmetry": "A1", "area_percent_of_strongest": null, "kinetic_energy_and_motion": "O 58%, P 42%; bends PO₄ groups"}, {"frequency_cm-1": 631, "symmetry": "E", "area_percent_of_strongest": null, "kinetic_energy_and_motion": "O 60%, P 38%; bends PO₄ groups"}, {"frequency_cm-1": 653, "symmetry": "E", "area_percent_of_strongest": null, "kinetic_energy_and_motion": "O 62%, P 34%; bends PO₄ groups"}, {"frequency_cm-1": 933, "symmetry": "E", "area_percent_of_strongest": null, "kinetic_energy_and_motion": "O 64%, P 36%; stretches P–O antisymmetrically"}, {"frequency_cm-1": 944, "symmetry": "A1", "area_percent_of_strongest": null, "kinetic_energy_and_motion": "O 65%, P 35%; stretches P–O antisymmetrically"}, {"frequency_cm-1": 955, "symmetry": "E", "area_percent_of_strongest": null, "kinetic_energy_and_motion": "O 72%, P 28%; stretches P–O antisymmetrically"}, {"frequency_cm-1": 1007, "symmetry": "E", "area_percent_of_strongest": null, "kinetic_energy_and_motion": "O 76%, P 24%; stretches P–O antisymmetrically"}, {"frequency_cm-1": 1044, "symmetry": "E", "area_percent_of_strongest": null, "kinetic_energy_and_motion": "O 79%, P 20%; stretches P–O"}, {"frequency_cm-1": 1104, "symmetry": "E", "area_percent_of_strongest": null, "kinetic_energy_and_motion": "O 65%, P 35%; stretches P–O antisymmetrically"}, {"frequency_cm-1": 1119, "symmetry": "E", "area_percent_of_strongest": null, "kinetic_energy_and_motion": "O 89%; stretches P–O"}, {"frequency_cm-1": 1124, "symmetry": "A1", "area_percent_of_strongest": null, "kinetic_energy_and_motion": "O 97%; stretches P–O"}, {"frequency_cm-1": 1140, "symmetry": "E", "area_percent_of_strongest": null, "kinetic_energy_and_motion": "O 83%, P 17%; stretches P–O"}, {"frequency_cm-1": 1152, "symmetry": "A1", "area_percent_of_strongest": null, "kinetic_energy_and_motion": "O 66%, P 34%; stretches P–O antisymmetrically"}, {"frequency_cm-1": 1156, "symmetry": "E", "area_percent_of_strongest": null, "kinetic_energy_and_motion": "O 64%, P 36%; stretches P–O antisymmetrically"}, {"frequency_cm-1": 1249, "symmetry": "A1", "area_percent_of_strongest": null, "kinetic_energy_and_motion": "O 71%, P 29%; stretches P–O antisymmetrically"}], "optical_modes_by_where_symmetry_allows_them": {"Raman and infrared": "16A1 + 33E", "neither Raman nor infrared": "17A2"}, "mean_electronic_permittivity": 2.85}, "structure": {"cell": {"a": 8.667, "c": 22.494}, "sites": [["Sn", "6a", 0, 0, -0.0002], ["Ta", "6a", 0, 0, 0.212], ["P", "18b", 0.002, 0.2861, 0.1046], ["O", "18b", 0.0377, 0.2012, 0.7609], ["O", "18b", 0.0401, 0.2094, 0.0498], ["O", "18b", 0.1566, 0.4716, 0.1138], ["O", "18b", 0.1674, 0.4683, 0.826]], "relaxed_in": "r²SCAN", "starting_structure": "a calculated one from the Materials Project"}, "ground_state": {"method": "r²SCAN", "program": "dft", "energy_above_hull_meV_per_atom": 0, "magnetic_order": "none"}, "notes_on_the_results": {"notes": ["Its lines under 50 cm⁻¹ aren't counted among the strongest, in the shares or in the efficiencies. They lie close to the laser's own line, and their areas go nearly as the inverse square of an unsure frequency. As calculated, and in percent of the strongest line above 50 cm⁻¹, the area is 5 at 18 cm⁻¹.", "By the unsettled areas, the line of largest area above 50 cm⁻¹, at 413 cm⁻¹ and of symmetry A1, has an efficiency of 30.5 × 10⁻⁹ per cm and steradian, and 12% of the area of all the transverse lines above 50 cm⁻¹. Together, they have 259 × 10⁻⁹ per cm and steradian.", "The line at 955 cm⁻¹ is 86% as strong as the strongest, so a small error could make them change places.", "A spectrum might not resolve the strongest and the line at 412.7 cm⁻¹. As one line, they would have an efficiency of 45.2 × 10⁻⁹ per cm and steradian, but only vibrations that symmetry makes equal count as one line here.", "No strongest line or area counts as a value, since the structure is unstable as calculated.", "In the vibration at 413 cm⁻¹, with the largest move of an atom taken as 0.1 Å, the first-order changes of length include 0.00 to +0.02 Å for P–O (1.51 to 1.55 Å long, and changing most at 1.54), +0.02 Å for Ta–O (1.95 to 1.99 Å long) and +0.02 to +0.04 Å for Sn–O (2.00 to 2.01 Å long).", "For the three strongest lines above 50 cm⁻¹ by the unsettled areas, the sites with at least 15% of the kinetic energy are: O1 (33%), O3 (23%), O2 (23%) and O4 (16%) in the A1 line at 413 cm⁻¹; O1 (47%), P (28%) and O4 (24%) in the E line at 955 cm⁻¹; O4 (35%), P (19%), O3 (19%) and O2 (17%) in the A1 line at 163 cm⁻¹. An element's sites are numbered in the structure's order.", "An imaginary frequency means that in r²SCAN the crystal would distort along that vibration. Moving the atoms along the vibration at 48i cm⁻¹ would lower the space group to R3.", "An imaginary mode, A2 at 48i cm⁻¹, isn't Raman-active, and so isn't among the lines."]}, "run_times": {"this_property": ["r²SCAN DFPT Γ-point phonons, permittivity and Born charges with their ground state (34 atoms, 25 k-points, further k-points of its own for the field's response): 1.9 min on 16 vCPUs (Intel Xeon).", "r²SCAN DFPT Raman tensors and χ⁽²⁾ with their ground state (34 atoms, 2×2×2 k-mesh, further k-points of its own for the field's response): 85 s on 16 vCPUs (Intel Xeon).", "Together these used 53 vCPU-minutes."]}}